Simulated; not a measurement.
{"formula": "Sn3Se3S", "space_group": "Cmcm", "property": "Bader charges", "method": {"name": "r²SCAN+rVV10, with Bader's analysis of the density", "program": "our DFT code", "known_error": "In our tests on over 100 crystals, our DFT code's and VASP's mean charges of an element differed by 0.01 e in the median, and by about 0.3 e at most, in perchlorates, where our DFT code's match a calculation with all the electrons."}, "notes": ["Sites are numbered by element in the order of the structure's list, and are given only where an element's atoms differ by 0.05 e or more.", "A Bader charge is not an oxidation state: in a salt it's usually smaller, and in an alloy it also counts how the atoms share the space.", "Our own script averages the atoms' charges, and gives any maximum of the density on a bond between two like atoms of a non-metal or metalloid to those atoms.", "Electrons between the atoms, as in an electride, count as an atom's unless the density has a maximum there.", "The values leave out spin–orbit coupling."], "values": {"mean_charges_e": {"Sn": 1.1, "Se": -0.79, "S": -0.91}, "charges_of_unlike_sites_e": {"Sn1": 1.18, "Sn2": 1.06}, "mean_basin_volumes_Å3": {"Sn": 20.5, "Se": 30.2, "S": 33.1}}, "structure": {"cell": {"a": 11.18, "b": 11.543, "c": 5.752}, "sites": [["Sn", "4c", 0, 0.1285, 0.25], ["Sn", "8g", 0.2335, 0.3762, 0.25], ["Se", "4c", 0, 0.8746, 0.25], ["Se", "8g", 0.245, 0.6264, 0.25], ["S", "4c", 0, 0.3511, 0.25]], "relaxed_in": "r²SCAN+rVV10", "starting_structure": "a calculated one from the Alexandria database"}, "ground_state": {"method": "r²SCAN+rVV10", "program": "our DFT code", "energy_above_hull_meV_per_atom": 109, "magnetic_order": "none"}, "notes_on_the_results": {"notes": ["The remaining notes are on the crystal's structure and ground state.", "Another structure of this formula, one from Alexandria in space group P2_1/m, lies 75 meV per atom below the crystal."]}, "run_times": {"this_property": ["Our DFT code, r²SCAN+rVV10 single point with Bader charges (14 atoms, 216 k-points): 17 s on 16 vCPUs (AMD EPYC)."]}}